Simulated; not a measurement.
{"material": "HfN on H-terminated diamond(111)", "family": "contacts to diamond", "design": {"semiconductor": "diamond", "face": "(111)", "contact": "HfN", "termination": "H"}, "name": "HfN on H-terminated diamond(111)", "semiconductor": "diamond", "semiconductor_face": "(111)", "contact": "HfN", "contact_structure": "rock salt", "contact_space_group": "Fm-3m", "spin": "none, so any magnetic order is left out", "terminating_element": "H", "segregated_element": null, "method": "Periodic cells of alternating semiconductor and contact, each with two interfaces and its own orientation of the contact, which takes the strain. The learned potential PET-MAD chose each cell's endings and arrangement. Our DFT code then relaxed all but the semiconductor's middle in r²SCAN (PAW, 480 eV). A barrier joins r²SCAN's Fermi level to the bulk's HSE06 band edges through the electrostatic potential in that middle, with spin–orbit coupling in the valence edge. It and the interface energy are means of the cell's two interfaces. The interface energy is against the bulk semiconductor and the strained contact, whose strain energy is the learned potential's, at the chemical potentials given, which are in the middle of any range that is left free, and against the pure element for any added atoms. That with no reservoir has each cell at the potentials that favour it least, of those that the two crystals allow. A relaxation has settled once its forces are under 0.12 eV/Å and the next step promises under 0.03 eV, or once they are under 0.35 eV/Å and two steps have gained under 0.03 eV.", "check_against_measurements": {"summary": "This method failed its comparison with measurements on such contacts. Against published hole barriers of 38 contacts on bare or terminated diamond, it was 0.62 eV off (root mean square), and 0.31 eV too high on average. The difference between two contacts or terminations was 0.66 eV off, which ties with the 0.67 eV of predicting none. Compounds and interface energies are unchecked. That comparison came before terminated faces were made to keep their order, and a rerun of most of those cases was no better. The calculated gap is 5.30 eV, against a measured 5.47 (as quoted by Baumann and Nemanich, Journal of Applied Physics 83, 2072, 1998). So these values are this method's, and aren't known to be a real contact's.", "properties": {}}, "notes": ["the interface energy includes the added atoms' binding, against their own gas or crystal, so it can be negative", "every interface is clean and at 0 K; the search lets the outer 3 to 4 Å of each crystal mix, which for a reactive metal can take up most or all of the contact, as that may be only 11 Å thick", "the search is short and can miss the lowest arrangement, and the barriers have no image lowering or band bending", "the k-mesh is shifted to leave out the zone's centre, so states at a band's very edge aren't sampled; a negative barrier means that the Fermi level lies in the band, and its size is rough", "VASP supplied the band edges' small steps from the k-mesh to the true extrema, and the spin–orbit shift", "each face has one terminating atom for each of its outer atoms, and the search favoured arrangements that keep that layer on it under the contact"], "caution": "Some of these results are doubtful; see the notes after them.", "electron_barrier_eV": 4.26, "hole_barrier_eV": 1.04, "hse06_band_gap_eV": 5.3, "interface_energy_J_per_m2": 0.11, "interface_energy_with_no_reservoir_J_per_m2": 1.16, "values_are": "means over the cells", "cells_without_a_result": 0, "barrier_standard_error_eV": 0.57, "barrier_standard_error_is": "from these cells' scatter", "chemical_potentials_against_the_elements_eV": {"C": 0.0, "Hf": -1.88, "N": -1.88}, "cells": [{"contact_face": "(111)", "contact_strains_percent": [4.1, 4.1], "area_angstrom2": 38.4, "formula": "C140H14Hf20N24", "electron_barrier_eV": 4.83, "hole_barrier_eV": 0.47, "interface_energy_J_per_m2": -0.02, "rough_electron_barriers_at_the_semiconductors_upper_and_lower_faces_from_the_field_in_its_middle_eV": [4.91, 4.74], "k_mesh": [6, 6, 1], "largest_force_eV_per_angstrom": 0.218, "relaxation_settled": true, "thickest_mixed_layer_angstrom": 0.0, "contact_atoms": 44, "contact_atoms_over_3.6_angstrom_from_the_semiconductors": 44, "structure_from_the_learned_potential": {"lattice_angstrom": [[-1.259, 6.541, 0.0], [-5.035, -4.361, 0.0], [-2.582, 0.647, 38.608]], "species": ["N", "N", "N", "N", "Hf", "Hf", "Hf", "Hf", "N", "N", "N", "N", "H", "H", "H", "H", "H", "H", "H", "C", "C", "C", "C", "C", "C", "C", "C", "C", "C", "C", "C", "C", "C", "C", "C", "C", "C", "C", "C", "C", "C", "C", "C", "C", "C", "C", "C", "C", "C", "C", "C", "C", "C", "C", "C", "C", "C", "C", "C", "C", "C", "C", "C", "C", "C", "C", "C", "C", "C", "C", "C", "C", "C", "C", "C", "C", "C", "C", "C", "C", "C", "C", "C", "C", "C", "C", "C", "C", "C", "C", "C", "C", "C", "C", "C", "C", "C", "C", "C", "C", "C", "C", "C", "C", "C", "C", "C", "C", "C", "C", "C", "C", "C", "C", "C", "C", "C", "C", "C", "C", "C", "C", "C", "C", "C", "C", "C", "C", "C", "C", "C", "C", "C", "C", "C", "C", "C", "C", "C", "C", "C", "C", "C", "C", "C", "C", "C", "C", "C", "C", "C", "C", "C", "C", "C", "C", "C", "C", "C", "H", "H", "H", "H", "H", "H", "H", "N", "N", "N", "N", "Hf", "Hf", "Hf", "Hf", "N", "N", "N", "N", "Hf", "Hf", "Hf", "Hf", "N", "N", "N", "N", "Hf", "Hf", "Hf", "Hf", "N", "N", "N", "N", "Hf", "Hf", "Hf", "Hf"], "cartesian_positions_angstrom": [[-1.863, -1.782, -16.598], [-2.492, 1.488, -16.597], [-4.38, -3.962, -16.598], [-5.009, -0.693, -16.598], [-4.387, 1.132, -14.978], [-1.871, 3.312, -14.978], [-1.241, 0.043, -14.979], [-3.759, -2.138, -14.978], [-1.24, 5.127, -14.243], [-3.758, 2.946, -14.24], [-3.128, -0.325, -14.24], [-0.611, 1.857, -14.241], [-3.776, 2.183, -11.603], [-2.512, -0.002, -11.603], [-6.298, 2.172, -11.601], [-2.512, 4.364, -11.597], [-1.263, 2.187, -11.602], [-5.038, -0.005, -11.6], [-3.775, -2.18, -11.594], [-3.775, 2.18, -10.506], [-2.518, 0.001, -10.506], [0.001, -0.002, -10.504], [-2.517, 4.361, -10.5], [-5.036, -0.005, -10.504], [-1.262, 2.179, -10.506], [-3.778, -2.182, -10.497], [-5.034, 2.904, -10.019], [-3.779, 0.726, -10.019], [-1.258, 0.725, -10.019], [-2.516, 2.907, -10.017], [-5.038, -1.458, -10.019], [-1.257, 5.086, -10.014], [-2.518, -1.454, -10.018], [-3.773, 0.726, -8.472], [-1.257, 0.719, -8.471], [-5.032, 2.91, -8.473], [-2.513, 2.905, -8.468], [-1.257, 5.085, -8.467], [-5.034, -1.457, -8.471], [-2.517, -1.456, -8.47], [-2.513, 1.451, -7.954], [-1.258, -0.734, -7.958], [-3.772, 3.633, -7.956], [-5.033, 1.454, -7.959], [-1.255, 3.632, -7.956], [-3.776, -0.728, -7.958], [-5.036, -2.911, -7.957], [-2.516, 1.453, -6.415], [-1.256, -0.726, -6.417], [-1.255, 3.638, -6.417], [-5.032, 1.457, -6.42], [-3.772, 3.636, -6.416], [-3.774, -0.724, -6.417], [-5.032, -2.905, -6.418], [-2.514, 0.0, -5.904], [0.004, 0.002, -5.905], [-1.257, 2.182, -5.904], [-2.513, 4.362, -5.9], [-3.773, 2.179, -5.903], [-5.033, 0.005, -5.904], [-3.773, -2.178, -5.903], [-5.027, -4.36, -4.366], [-2.514, 0.0, -4.367], [-2.512, 4.361, -4.361], [-1.253, 2.179, -4.364], [-3.772, 2.182, -4.364], [-5.029, -0.001, -4.363], [-3.772, -2.183, -4.364], [-5.03, -1.456, -3.85], [-1.252, 5.089, -3.848], [-3.771, 0.728, -3.846], [-5.029, 2.908, -3.844], [-1.253, 0.726, -3.849], [-2.51, 2.906, -3.848], [-2.514, -1.453, -3.85], [-5.036, -1.454, -2.313], [-1.259, 5.088, -2.313], [-3.777, 0.727, -2.313], [-5.036, 2.907, -2.313], [-1.259, 0.727, -2.313], [-2.518, 2.907, -2.313], [-2.518, -1.454, -2.313], [-3.777, -0.727, -1.799], [-5.036, 1.454, -1.799], [-2.518, 1.454, -1.799], [-3.777, 3.634, -1.799], [-5.036, -2.907, -1.799], [-1.259, 3.634, -1.799], [-1.259, -0.727, -1.799], [-3.777, -0.727, -0.257], [-5.036, 1.454, -0.257], [-2.518, 1.454, -0.257], [-3.777, 3.634, -0.257], [-5.036, -2.907, -0.257], [-1.259, 3.634, -0.257], [-1.259, -0.727, -0.257], [-2.518, 0.0, 0.257], [-3.777, 2.18, 0.257], [-1.259, 2.18, 0.257], [-2.518, 4.361, 0.257], [-3.777, -2.18, 0.257], [-5.036, 0.0, 0.257], [-1.259, 6.541, 0.257], [-2.518, 0.0, 1.799], [-3.777, 2.18, 1.799], [-1.259, 2.18, 1.799], [-2.518, 4.361, 1.799], [-3.777, -2.18, 1.799], [-5.036, 0.0, 1.799], [-1.259, 6.541, 1.799], [-1.259, 0.727, 2.313], [-2.518, 2.907, 2.313], [-5.036, -1.454, 2.313], [-1.259, 5.088, 2.313], [-2.518, -1.454, 2.313], [-3.777, 0.727, 2.313], [-5.036, 2.907, 2.313], [-1.26, 0.727, 3.85], [-2.519, 2.908, 3.851], [-5.036, -1.453, 3.853], [-1.26, 5.09, 3.85], [-2.517, -1.451, 3.851], [-3.777, 0.729, 3.851], [-5.036, 2.907, 3.848], [-3.779, -0.726, 4.364], [-1.259, 3.636, 4.364], [-5.036, -2.907, 4.363], [-1.258, -0.725, 4.365], [-2.518, 1.454, 4.363], [-5.037, 1.454, 4.365], [-3.778, 3.635, 4.363], [-3.774, -0.722, 5.904], [-1.256, 3.638, 5.904], [-1.258, -0.724, 5.906], [-5.033, -2.904, 5.902], [-2.516, 1.458, 5.903], [-3.774, 3.638, 5.903], [-5.033, 1.458, 5.904], [-3.775, -2.177, 6.416], [-1.257, 6.546, 6.418], [-2.514, 4.363, 6.415], [-3.774, 2.186, 6.419], [-5.033, 0.004, 6.414], [-2.516, 0.004, 6.418], [-1.255, 2.184, 6.415], [-2.515, 4.365, 7.96], [-2.518, 0.004, 7.962], [-3.775, -2.174, 7.96], [-3.774, 2.186, 7.962], [-5.033, 0.007, 7.959], [-1.258, 2.184, 7.959], [-5.032, -4.357, 7.961], [-5.033, -1.448, 8.446], [-2.514, 2.911, 8.448], [-2.518, -1.452, 8.449], [-3.776, 0.732, 8.45], [-1.257, 5.094, 8.447], [-1.256, 0.73, 8.446], [-5.036, 2.914, 8.448], [-5.033, -1.453, 9.544], [-2.512, 2.916, 9.546], [-2.516, -1.456, 9.548], [-3.78, 0.722, 9.547], [-1.256, 5.1, 9.545], [-1.25, 0.73, 9.544], [-5.031, 2.916, 9.546], [-3.816, 0.687, 12.195], [-1.299, 2.867, 12.2], [-3.186, -2.584, 12.201], [-0.669, -0.404, 12.201], [-3.187, 2.503, 12.937], [-5.702, 0.323, 12.937], [-2.557, -0.766, 12.937], [-5.074, -2.947, 12.939], [-4.445, -1.133, 14.557], [-1.928, 1.047, 14.557], [-5.074, 2.136, 14.557], [-2.557, 4.318, 14.558], [-3.818, 0.684, 15.742], [-1.3, 2.865, 15.74], [-3.188, -2.586, 15.74], [-0.67, -0.406, 15.74], [-3.186, 2.499, 16.993], [-5.704, 0.318, 16.993], [-2.556, -0.772, 16.993], [-5.074, -2.952, 16.992], [-4.447, -1.137, 18.286], [-1.93, 1.044, 18.286], [-5.077, 2.134, 18.286], [-2.559, 4.314, 18.286], [-3.816, 0.68, 19.578], [-1.298, 2.86, 19.578], [-3.187, -2.591, 19.578], [-0.669, -0.411, 19.578], [-5.077, -2.955, 20.828], [-2.559, -0.775, 20.829], [-5.706, 0.315, 20.828], [-3.188, 2.496, 20.828]]}, "structure_relaxed_in_r2scan": {"lattice_angstrom": [[-1.259, 6.541, 0.0], [-5.035, -4.361, 0.0], [-2.57, 0.674, 38.607]], "species": ["N", "N", "N", "N", "Hf", "Hf", "Hf", "Hf", "N", "N", "N", "N", "H", "H", "H", "H", "H", "H", "H", "C", "C", "C", "C", "C", "C", "C", "C", "C", "C", "C", "C", "C", "C", "C", "C", "C", "C", "C", "C", "C", "C", "C", "C", "C", "C", "C", "C", "C", "C", "C", "C", "C", "C", "C", "C", "C", "C", "C", "C", "C", "C", "C", "C", "C", "C", "C", "C", "C", "C", "C", "C", "C", "C", "C", "C", "C", "C", "C", "C", "C", "C", "C", "C", "C", "C", "C", "C", "C", "C", "C", "C", "C", "C", "C", "C", "C", "C", "C", "C", "C", "C", "C", "C", "C", "C", "C", "C", "C", "C", "C", "C", "C", "C", "C", "C", "C", "C", "C", "C", "C", "C", "C", "C", "C", "C", "C", "C", "C", "C", "C", "C", "C", "C", "C", "C", "C", "C", "C", "C", "C", "C", "C", "C", "C", "C", "C", "C", "C", "C", "C", "C", "C", "C", "C", "C", "C", "C", "C", "C", "H", "H", "H", "H", "H", "H", "H", "N", "N", "N", "N", "Hf", "Hf", "Hf", "Hf", "N", "N", "N", "N", "Hf", "Hf", "Hf", "Hf", "N", "N", "N", "N", "Hf", "Hf", "Hf", "Hf", "N", "N", "N", "N", "Hf", "Hf", "Hf", "Hf"], "cartesian_positions_angstrom": [[-1.864, -1.774, -16.616], [-2.493, 1.496, -16.617], [-4.382, -3.955, -16.616], [-5.011, -0.684, -16.616], [-4.382, 1.134, -14.979], [-1.864, 3.315, -14.979], [-1.234, 0.044, -14.979], [-3.752, -2.136, -14.978], [-1.234, 5.133, -14.279], [-3.751, 2.953, -14.281], [-3.122, -0.318, -14.28], [-0.605, 1.862, -14.281], [-3.782, 2.188, -11.612], [-2.524, 0.0, -11.611], [-6.291, 2.182, -11.616], [-2.522, 4.364, -11.612], [-1.255, 2.18, -11.61], [-5.04, -0.001, -11.611], [-3.78, -2.181, -11.613], [-3.777, 2.18, -10.512], [-2.519, 0.002, -10.512], [-0.002, 0.0, -10.515], [-2.52, 4.362, -10.512], [-5.036, -0.0, -10.511], [-1.262, 2.179, -10.51], [-3.778, -2.18, -10.513], [-5.038, 2.908, -10.028], [-3.778, 0.728, -10.025], [-1.261, 0.727, -10.025], [-2.521, 2.91, -10.024], [-5.039, -1.453, -10.023], [-1.261, 5.089, -10.025], [-2.52, -1.45, -10.025], [-3.778, 0.728, -8.479], [-1.257, 0.725, -8.48], [-5.035, 2.91, -8.479], [-2.519, 2.907, -8.479], [-1.259, 5.088, -8.48], [-5.034, -1.454, -8.476], [-2.521, -1.454, -8.478], [-2.519, 1.456, -7.969], [-1.262, -0.726, -7.966], [-3.777, 3.638, -7.961], [-5.04, 1.457, -7.965], [-1.262, 3.637, -7.964], [-3.78, -0.722, -7.964], [-5.041, -2.905, -7.961], [-2.522, 1.451, -6.428], [-1.263, -0.73, -6.424], [-1.262, 3.632, -6.423], [-5.038, 1.456, -6.425], [-3.78, 3.632, -6.422], [-3.782, -0.727, -6.423], [-5.036, -2.909, -6.423], [-2.525, 0.001, -5.909], [-0.005, 0.002, -5.91], [-1.264, 2.179, -5.909], [-2.524, 4.36, -5.907], [-3.781, 2.182, -5.91], [-5.042, 0.004, -5.91], [-3.782, -2.179, -5.913], [-5.039, -4.363, -4.368], [-2.519, -0.001, -4.365], [-2.518, 4.357, -4.364], [-1.258, 2.177, -4.365], [-3.777, 2.178, -4.368], [-5.037, -0.001, -4.367], [-3.779, -2.18, -4.371], [-5.039, -1.453, -3.853], [-1.262, 5.088, -3.852], [-3.781, 0.727, -3.852], [-5.04, 2.908, -3.856], [-1.262, 0.726, -3.851], [-2.519, 2.905, -3.853], [-2.522, -1.455, -3.853], [-5.036, -1.454, -2.313], [-1.259, 5.088, -2.313], [-3.777, 0.727, -2.313], [-5.036, 2.907, -2.313], [-1.259, 0.727, -2.313], [-2.518, 2.907, -2.313], [-2.518, -1.454, -2.313], [-3.777, -0.727, -1.799], [-5.036, 1.454, -1.799], [-2.518, 1.454, -1.799], [-3.777, 3.634, -1.799], [-5.036, -2.907, -1.799], [-1.259, 3.634, -1.799], [-1.259, -0.727, -1.799], [-3.777, -0.727, -0.257], [-5.036, 1.454, -0.257], [-2.518, 1.454, -0.257], [-3.777, 3.634, -0.257], [-5.036, -2.907, -0.257], [-1.259, 3.634, -0.257], [-1.259, -0.727, -0.257], [-2.518, 0.0, 0.257], [-3.777, 2.18, 0.257], [-1.259, 2.18, 0.257], [-2.518, 4.361, 0.257], [-3.777, -2.18, 0.257], [-5.036, 0.0, 0.257], [-1.259, 6.541, 0.257], [-2.518, 0.0, 1.799], [-3.777, 2.18, 1.799], [-1.259, 2.18, 1.799], [-2.518, 4.361, 1.799], [-3.777, -2.18, 1.799], [-5.036, 0.0, 1.799], [-1.259, 6.541, 1.799], [-1.259, 0.727, 2.313], [-2.518, 2.907, 2.313], [-5.036, -1.454, 2.313], [-1.259, 5.088, 2.313], [-2.518, -1.454, 2.313], [-3.777, 0.727, 2.313], [-5.036, 2.907, 2.313], [-1.254, 0.724, 3.852], [-2.513, 2.907, 3.852], [-5.032, -1.455, 3.852], [-1.254, 5.085, 3.853], [-2.514, -1.455, 3.852], [-3.771, 0.726, 3.852], [-5.032, 2.905, 3.853], [-3.774, -0.726, 4.366], [-1.257, 3.634, 4.368], [-5.034, -2.906, 4.367], [-1.256, -0.727, 4.366], [-2.514, 1.456, 4.366], [-5.033, 1.453, 4.366], [-3.774, 3.635, 4.366], [-3.773, -0.728, 5.909], [-1.255, 3.632, 5.909], [-1.254, -0.728, 5.908], [-5.033, -2.907, 5.908], [-2.512, 1.454, 5.908], [-3.773, 3.635, 5.907], [-5.032, 1.453, 5.908], [-3.776, -2.178, 6.422], [-1.257, 6.544, 6.419], [-2.516, 4.363, 6.422], [-3.775, 2.183, 6.419], [-5.034, 0.002, 6.422], [-2.515, 0.002, 6.419], [-1.258, 2.181, 6.424], [-2.513, 4.361, 7.968], [-2.514, 0.001, 7.966], [-3.772, -2.18, 7.968], [-3.772, 2.18, 7.966], [-5.03, 0.001, 7.968], [-1.255, 2.181, 7.971], [-5.031, -4.36, 7.964], [-5.032, -1.452, 8.456], [-2.515, 2.909, 8.456], [-2.514, -1.45, 8.453], [-3.772, 0.728, 8.454], [-1.255, 5.09, 8.455], [-1.256, 0.727, 8.455], [-5.031, 2.908, 8.456], [-5.033, -1.454, 9.557], [-2.509, 2.909, 9.555], [-2.514, -1.455, 9.553], [-3.768, 0.727, 9.552], [-1.258, 5.09, 9.555], [-1.257, 0.726, 9.555], [-5.028, 2.91, 9.556], [-3.823, 0.665, 12.233], [-1.305, 2.845, 12.233], [-3.193, -2.606, 12.233], [-0.676, -0.425, 12.233], [-3.193, 2.484, 12.932], [-5.711, 0.303, 12.931], [-2.563, -0.787, 12.931], [-5.081, -2.968, 12.932], [-4.452, -1.15, 14.569], [-1.934, 1.03, 14.569], [-5.081, 2.12, 14.569], [-2.563, 4.301, 14.569], [-3.814, 0.692, 15.738], [-1.296, 2.872, 15.738], [-3.184, -2.579, 15.738], [-0.666, -0.398, 15.738], [-3.189, 2.493, 16.969], [-5.707, 0.312, 16.968], [-2.56, -0.778, 16.968], [-5.078, -2.958, 16.969], [-4.443, -1.125, 18.28], [-1.925, 1.054, 18.28], [-5.073, 2.144, 18.28], [-2.554, 4.326, 18.28], [-3.808, 0.707, 19.591], [-1.291, 2.887, 19.591], [-3.179, -2.564, 19.591], [-0.661, -0.384, 19.591], [-5.073, -2.943, 20.822], [-2.555, -0.763, 20.821], [-5.702, 0.327, 20.822], [-3.184, 2.508, 20.822]]}}, {"contact_face": "(111)", "contact_strains_percent": [4.1, 4.1], "area_angstrom2": 38.4, "formula": "C140H14Hf20N24", "electron_barrier_eV": 4.82, "hole_barrier_eV": 0.47, "interface_energy_J_per_m2": -0.02, "rough_electron_barriers_at_the_semiconductors_upper_and_lower_faces_from_the_field_in_its_middle_eV": [4.91, 4.74], "k_mesh": [6, 6, 1], "largest_force_eV_per_angstrom": 0.232, "relaxation_settled": true, "thickest_mixed_layer_angstrom": 0.0, "contact_atoms": 44, "contact_atoms_over_3.6_angstrom_from_the_semiconductors": 44, "structure_from_the_learned_potential": {"lattice_angstrom": [[-1.259, 6.541, 0.0], [-5.035, -4.361, 0.0], [-0.543, -1.281, 38.576]], "species": ["N", "N", "N", "N", "Hf", "Hf", "Hf", "Hf", "N", "N", "N", "N", "H", "H", "H", "H", "H", "H", "H", "C", "C", "C", "C", "C", "C", "C", "C", "C", "C", "C", "C", "C", "C", "C", "C", "C", "C", "C", "C", "C", "C", "C", "C", "C", "C", "C", "C", "C", "C", "C", "C", "C", "C", "C", "C", "C", "C", "C", "C", "C", "C", "C", "C", "C", "C", "C", "C", "C", "C", "C", "C", "C", "C", "C", "C", "C", "C", "C", "C", "C", "C", "C", "C", "C", "C", "C", "C", "C", "C", "C", "C", "C", "C", "C", "C", "C", "C", "C", "C", "C", "C", "C", "C", "C", "C", "C", "C", "C", "C", "C", "C", "C", "C", "C", "C", "C", "C", "C", "C", "C", "C", "C", "C", "C", "C", "C", "C", "C", "C", "C", "C", "C", "C", "C", "C", "C", "C", "C", "C", "C", "C", "C", "C", "C", "C", "C", "C", "C", "C", "C", "C", "C", "C", "C", "C", "C", "C", "C", "C", "H", "H", "H", "H", "H", "H", "H", "N", "N", "N", "N", "Hf", "Hf", "Hf", "Hf", "N", "N", "N", "N", "Hf", "Hf", "Hf", "Hf", "N", "N", "N", "N", "Hf", "Hf", "Hf", "Hf", "N", "N", "N", "N", "Hf", "Hf", "Hf", "Hf"], "cartesian_positions_angstrom": [[-4.518, 1.133, -16.582], [-1.371, 0.043, -16.582], [-2.001, 3.313, -16.582], [-3.889, -2.138, -16.582], [-2.632, 1.503, -14.961], [-2.003, -1.768, -14.961], [-5.149, -0.677, -14.96], [-4.52, -3.947, -14.961], [-3.26, -0.315, -14.221], [-1.373, 5.136, -14.223], [-3.891, 2.955, -14.222], [-0.744, 1.866, -14.221], [-3.784, 2.172, -11.609], [-2.518, -0.003, -11.607], [-5.042, -0.001, -11.602], [-1.26, 6.541, -11.605], [-1.252, 2.182, -11.607], [-2.507, 4.36, -11.61], [-3.772, -2.182, -11.6], [-3.78, 2.176, -10.51], [-2.512, -0.002, -10.509], [-5.037, -0.006, -10.504], [-6.298, 2.178, -10.507], [-1.259, 2.18, -10.509], [-2.518, 4.354, -10.512], [-3.774, -2.182, -10.502], [-3.775, 0.72, -10.02], [-2.521, 2.902, -10.02], [-1.26, 5.083, -10.019], [-2.515, -1.455, -10.015], [-5.035, -1.458, -10.013], [-1.258, 0.728, -10.019], [-5.037, 2.904, -10.02], [-2.517, 2.9, -8.481], [-1.26, 5.086, -8.478], [-3.777, 0.722, -8.475], [-5.036, -1.454, -8.473], [-1.258, 0.725, -8.48], [-5.036, 2.902, -8.479], [-2.518, -1.46, -8.472], [-1.258, -0.728, -7.962], [-2.517, 1.448, -7.962], [-3.776, -0.731, -7.958], [-5.037, 1.449, -7.966], [-5.035, -2.91, -7.966], [-1.263, 3.632, -7.962], [-3.776, 3.624, -7.96], [-1.263, -0.722, -6.42], [-3.785, -0.724, -6.415], [-5.041, 1.457, -6.423], [-2.523, 1.455, -6.42], [-5.042, -2.906, -6.424], [-1.267, 3.638, -6.42], [-3.782, 3.636, -6.417], [-3.783, -2.179, -5.907], [-3.781, 2.182, -5.905], [-5.045, 0.003, -5.905], [-2.524, 4.367, -5.906], [-0.005, 0.003, -5.906], [-2.523, 0.002, -5.908], [-1.265, 2.184, -5.907], [-2.528, 4.365, -4.366], [-3.788, -2.177, -4.367], [-2.526, 0.005, -4.368], [-5.048, 0.004, -4.365], [-3.788, 2.182, -4.365], [-6.303, 2.185, -4.367], [-1.27, 2.185, -4.367], [-5.047, -1.451, -3.854], [-1.269, 5.093, -3.853], [-3.787, 0.727, -3.856], [-5.046, 2.91, -3.852], [-1.267, 0.732, -3.854], [-2.529, 2.91, -3.853], [-2.53, -1.449, -3.856], [-5.036, -1.454, -2.313], [-1.259, 5.088, -2.313], [-3.777, 0.727, -2.313], [-5.036, 2.907, -2.313], [-1.259, 0.727, -2.313], [-2.518, 2.907, -2.313], [-2.518, -1.454, -2.313], [-3.777, -0.727, -1.799], [-5.036, 1.454, -1.799], [-2.518, 1.454, -1.799], [-3.777, 3.634, -1.799], [-5.036, -2.907, -1.799], [-1.259, 3.634, -1.799], [-1.259, -0.727, -1.799], [-3.777, -0.727, -0.257], [-5.036, 1.454, -0.257], [-2.518, 1.454, -0.257], [-3.777, 3.634, -0.257], [-5.036, -2.907, -0.257], [-1.259, 3.634, -0.257], [-1.259, -0.727, -0.257], [-2.518, 0.0, 0.257], [-3.777, 2.18, 0.257], [-1.259, 2.18, 0.257], [-2.518, 4.361, 0.257], [-3.777, -2.18, 0.257], [-5.036, 0.0, 0.257], [-1.259, 6.541, 0.257], [-2.518, 0.0, 1.799], [-3.777, 2.18, 1.799], [-1.259, 2.18, 1.799], [-2.518, 4.361, 1.799], [-3.777, -2.18, 1.799], [-5.036, 0.0, 1.799], [-1.259, 6.541, 1.799], [-1.259, 0.727, 2.313], [-2.518, 2.907, 2.313], [-5.036, -1.454, 2.313], [-1.259, 5.088, 2.313], [-2.518, -1.454, 2.313], [-3.777, 0.727, 2.313], [-5.036, 2.907, 2.313], [-1.265, 0.731, 3.855], [-2.523, 2.906, 3.856], [-5.042, -1.454, 3.856], [-1.265, 5.09, 3.854], [-2.522, -1.451, 3.854], [-3.783, 0.73, 3.857], [-5.041, 2.91, 3.857], [-3.781, -0.725, 4.364], [-5.043, 1.455, 4.371], [-5.042, -2.908, 4.371], [-2.522, 1.454, 4.372], [-1.266, 3.637, 4.372], [-1.264, -0.723, 4.369], [-3.781, 3.637, 4.364], [-5.036, 1.449, 5.91], [-3.775, -0.734, 5.903], [-1.259, -0.734, 5.909], [-2.52, 1.446, 5.91], [-3.776, 3.626, 5.904], [-5.035, -2.915, 5.91], [-1.262, 3.628, 5.912], [-1.26, 2.174, 6.421], [-2.519, 4.353, 6.425], [-3.775, -2.187, 6.426], [-6.294, 2.174, 6.425], [-3.778, 2.174, 6.423], [-5.034, -0.008, 6.421], [-2.519, -0.008, 6.423], [-1.268, 2.178, 7.965], [-2.523, 4.359, 7.97], [-5.036, -4.366, 7.968], [-3.777, -2.184, 7.971], [-5.042, -0.005, 7.968], [-2.524, -0.005, 7.965], [-3.784, 2.177, 7.965], [-2.522, -1.456, 8.461], [-5.041, -1.46, 8.45], [-3.782, 0.722, 8.454], [-1.262, 0.722, 8.44], [-2.527, 2.904, 8.455], [-5.04, 2.904, 8.453], [-1.262, 5.085, 8.456], [-2.532, -1.456, 9.559], [-5.04, -1.459, 9.547], [-3.774, 0.713, 9.551], [-2.524, 2.916, 9.552], [-1.256, 0.727, 9.537], [-5.04, 2.898, 9.549], [-1.263, 5.08, 9.553], [-1.282, 5.679, 12.181], [-3.17, 0.229, 12.181], [-0.652, 2.409, 12.181], [-3.8, 3.499, 12.183], [-1.282, 0.593, 12.92], [-4.43, 1.683, 12.922], [-3.799, -1.587, 12.921], [-1.911, 3.863, 12.922], [-5.058, -0.146, 14.542], [-4.429, -3.417, 14.542], [-1.91, -1.236, 14.542], [-2.54, 2.034, 14.542], [-3.804, 3.488, 15.725], [-1.286, 5.669, 15.726], [-3.174, 0.218, 15.725], [-0.656, 2.398, 15.725], [-3.8, -1.602, 16.976], [-1.282, 0.578, 16.977], [-4.43, 1.668, 16.977], [-1.912, 3.849, 16.977], [-2.546, 2.032, 18.27], [-5.063, -0.149, 18.27], [-1.916, -1.239, 18.27], [-4.434, -3.42, 18.27], [-3.802, 3.486, 19.563], [-1.284, 5.666, 19.563], [-3.172, 0.215, 19.563], [-0.655, 2.396, 19.563], [-1.287, 0.579, 20.814], [-3.805, -1.602, 20.814], [-1.917, 3.849, 20.815], [-4.434, 1.669, 20.814]]}, "structure_relaxed_in_r2scan": {"lattice_angstrom": [[-1.259, 6.541, 0.0], [-5.035, -4.361, 0.0], [-0.553, -1.31, 38.602]], "species": ["N", "N", "N", "N", "Hf", "Hf", "Hf", "Hf", "N", "N", "N", "N", "H", "H", "H", "H", "H", "H", "H", "C", "C", "C", "C", "C", "C", "C", "C", "C", "C", "C", "C", "C", "C", "C", "C", "C", "C", "C", "C", "C", "C", "C", "C", "C", "C", "C", "C", "C", "C", "C", "C", "C", "C", "C", "C", "C", "C", "C", "C", "C", "C", "C", "C", "C", "C", "C", "C", "C", "C", "C", "C", "C", "C", "C", "C", "C", "C", "C", "C", "C", "C", "C", "C", "C", "C", "C", "C", "C", "C", "C", "C", "C", "C", "C", "C", "C", "C", "C", "C", "C", "C", "C", "C", "C", "C", "C", "C", "C", "C", "C", "C", "C", "C", "C", "C", "C", "C", "C", "C", "C", "C", "C", "C", "C", "C", "C", "C", "C", "C", "C", "C", "C", "C", "C", "C", "C", "C", "C", "C", "C", "C", "C", "C", "C", "C", "C", "C", "C", "C", "C", "C", "C", "C", "C", "C", "C", "C", "C", "C", "H", "H", "H", "H", "H", "H", "H", "N", "N", "N", "N", "Hf", "Hf", "Hf", "Hf", "N", "N", "N", "N", "Hf", "Hf", "Hf", "Hf", "N", "N", "N", "N", "Hf", "Hf", "Hf", "Hf", "N", "N", "N", "N", "Hf", "Hf", "Hf", "Hf"], "cartesian_positions_angstrom": [[-4.518, 1.133, -16.597], [-1.371, 0.043, -16.597], [-2.0, 3.314, -16.597], [-3.889, -2.137, -16.597], [-2.63, 1.496, -14.961], [-2.0, -1.775, -14.96], [-5.148, -0.685, -14.959], [-4.519, -3.955, -14.959], [-3.26, -0.322, -14.261], [-1.372, 5.128, -14.262], [-3.889, 2.948, -14.26], [-0.742, 1.858, -14.259], [-3.784, 2.185, -11.616], [-2.525, -0.001, -11.62], [-5.044, 0.006, -11.621], [-1.274, 6.541, -11.613], [-1.269, 2.185, -11.609], [-2.52, 4.361, -11.62], [-3.783, -2.178, -11.619], [-3.784, 2.18, -10.517], [-2.524, -0.001, -10.521], [-5.042, 0.002, -10.52], [-6.305, 2.185, -10.513], [-1.268, 2.187, -10.51], [-2.524, 4.361, -10.52], [-3.781, -2.183, -10.518], [-3.783, 0.727, -10.031], [-2.531, 2.912, -10.026], [-1.266, 5.09, -10.031], [-2.524, -1.453, -10.027], [-5.039, -1.45, -10.029], [-1.272, 0.732, -10.027], [-5.043, 2.906, -10.026], [-2.524, 2.908, -8.478], [-1.265, 5.09, -8.483], [-3.786, 0.724, -8.483], [-5.041, -1.449, -8.482], [-1.267, 0.731, -8.479], [-5.042, 2.909, -8.48], [-2.522, -1.454, -8.479], [-1.267, -0.722, -7.964], [-2.531, 1.456, -7.966], [-3.784, -0.726, -7.966], [-5.044, 1.458, -7.963], [-5.044, -2.9, -7.968], [-1.266, 3.638, -7.965], [-3.786, 3.636, -7.966], [-1.264, -0.727, -6.421], [-3.778, -0.728, -6.427], [-5.038, 1.452, -6.42], [-2.522, 1.453, -6.424], [-5.038, -2.907, -6.424], [-1.263, 3.634, -6.422], [-3.778, 3.633, -6.425], [-3.779, -2.178, -5.915], [-3.781, 2.183, -5.909], [-5.038, -0.002, -5.913], [-2.524, 4.362, -5.908], [-0.006, 0.001, -5.91], [-2.526, 0.002, -5.91], [-1.264, 2.181, -5.909], [-2.522, 4.36, -4.368], [-3.779, -2.183, -4.374], [-2.517, -0.0, -4.37], [-5.036, -0.002, -4.371], [-3.777, 2.182, -4.368], [-6.295, 2.178, -4.368], [-1.26, 2.179, -4.367], [-5.036, -1.454, -3.854], [-1.262, 5.085, -3.855], [-3.778, 0.728, -3.857], [-5.038, 2.909, -3.854], [-1.261, 0.726, -3.853], [-2.52, 2.909, -3.853], [-2.524, -1.453, -3.857], [-5.036, -1.454, -2.313], [-1.259, 5.088, -2.313], [-3.777, 0.727, -2.313], [-5.036, 2.907, -2.313], [-1.259, 0.727, -2.313], [-2.518, 2.907, -2.313], [-2.518, -1.454, -2.313], [-3.777, -0.727, -1.799], [-5.036, 1.454, -1.799], [-2.518, 1.454, -1.799], [-3.777, 3.634, -1.799], [-5.036, -2.907, -1.799], [-1.259, 3.634, -1.799], [-1.259, -0.727, -1.799], [-3.777, -0.727, -0.257], [-5.036, 1.454, -0.257], [-2.518, 1.454, -0.257], [-3.777, 3.634, -0.257], [-5.036, -2.907, -0.257], [-1.259, 3.634, -0.257], [-1.259, -0.727, -0.257], [-2.518, 0.0, 0.257], [-3.777, 2.18, 0.257], [-1.259, 2.18, 0.257], [-2.518, 4.361, 0.257], [-3.777, -2.18, 0.257], [-5.036, 0.0, 0.257], [-1.259, 6.541, 0.257], [-2.518, 0.0, 1.799], [-3.777, 2.18, 1.799], [-1.259, 2.18, 1.799], [-2.518, 4.361, 1.799], [-3.777, -2.18, 1.799], [-5.036, 0.0, 1.799], [-1.259, 6.541, 1.799], [-1.259, 0.727, 2.313], [-2.518, 2.907, 2.313], [-5.036, -1.454, 2.313], [-1.259, 5.088, 2.313], [-2.518, -1.454, 2.313], [-3.777, 0.727, 2.313], [-5.036, 2.907, 2.313], [-1.257, 0.722, 3.854], [-2.515, 2.905, 3.855], [-5.028, -1.461, 3.854], [-1.254, 5.08, 3.856], [-2.514, -1.454, 3.853], [-3.772, 0.723, 3.855], [-5.031, 2.902, 3.854], [-3.775, -0.729, 4.371], [-5.034, 1.451, 4.371], [-5.034, -2.913, 4.368], [-2.516, 1.453, 4.37], [-1.255, 3.628, 4.366], [-1.256, -0.73, 4.365], [-3.776, 3.635, 4.367], [-5.032, 1.447, 5.913], [-3.777, -0.733, 5.911], [-1.257, -0.731, 5.907], [-2.517, 1.449, 5.911], [-3.773, 3.628, 5.908], [-5.034, -2.913, 5.909], [-1.258, 3.627, 5.906], [-1.259, 2.176, 6.422], [-2.517, 4.358, 6.422], [-3.776, -2.186, 6.42], [-6.294, 2.176, 6.422], [-3.777, 2.177, 6.424], [-5.039, -0.006, 6.425], [-2.52, -0.003, 6.423], [-1.258, 2.177, 7.969], [-2.518, 4.357, 7.969], [-5.036, -4.366, 7.969], [-3.777, -2.188, 7.969], [-5.036, -0.001, 7.971], [-2.518, -0.003, 7.97], [-3.776, 2.176, 7.97], [-2.519, -1.457, 8.454], [-5.035, -1.455, 8.455], [-3.778, 0.724, 8.457], [-1.26, 0.724, 8.458], [-2.518, 2.905, 8.456], [-5.036, 2.901, 8.461], [-1.262, 5.084, 8.457], [-2.518, -1.459, 9.554], [-5.036, -1.455, 9.555], [-3.774, 0.721, 9.557], [-2.52, 2.906, 9.556], [-1.258, 0.723, 9.558], [-5.032, 2.903, 9.562], [-1.261, 5.086, 9.557], [-1.276, 5.69, 12.248], [-3.165, 0.239, 12.249], [-0.647, 2.42, 12.248], [-3.794, 3.51, 12.247], [-1.277, 0.601, 12.945], [-4.424, 1.692, 12.946], [-3.795, -1.58, 12.946], [-1.907, 3.872, 12.946], [-5.054, -0.127, 14.583], [-4.424, -3.397, 14.583], [-1.907, -1.217, 14.583], [-2.536, 2.054, 14.583], [-3.804, 3.482, 15.752], [-1.286, 5.663, 15.752], [-3.174, 0.212, 15.752], [-0.657, 2.392, 15.752], [-3.798, -1.59, 16.982], [-1.28, 0.591, 16.982], [-4.428, 1.681, 16.982], [-1.91, 3.861, 16.983], [-2.545, 2.028, 18.294], [-5.062, -0.151, 18.293], [-1.915, -1.241, 18.294], [-4.433, -3.423, 18.294], [-3.809, 3.468, 19.604], [-1.291, 5.647, 19.605], [-3.18, 0.196, 19.605], [-0.662, 2.378, 19.604], [-1.286, 0.576, 20.834], [-3.804, -1.605, 20.836], [-1.915, 3.846, 20.835], [-4.433, 1.666, 20.835]]}}, {"contact_face": "(100)", "contact_strains_percent": [0.1, -3.6], "area_angstrom2": 49.4, "formula": "C180H18Hf30N30", "electron_barrier_eV": 3.13, "hole_barrier_eV": 2.17, "interface_energy_J_per_m2": 0.39, "k_mesh": [6, 2, 1], "largest_force_eV_per_angstrom": 0.217, "relaxation_settled": true, "thickest_mixed_layer_angstrom": 0.0, "contact_atoms": 60, "contact_atoms_over_3.6_angstrom_from_the_semiconductors": 60, "structure_from_the_learned_potential": {"lattice_angstrom": [[0.0, 4.361, 0.0], [-11.33, -2.18, 0.0], [4.825, 2.807, 38.974]], "species": ["N", "N", "N", "N", "N", "Hf", "Hf", "Hf", "Hf", "Hf", "Hf", "Hf", "Hf", "Hf", "Hf", "N", "N", "N", "N", "N", "H", "H", "H", "H", "H", "H", "H", "H", "H", "C", "C", "C", "C", "C", "C", "C", "C", "C", "C", "C", "C", "C", "C", "C", "C", "C", "C", "C", "C", "C", "C", "C", "C", "C", "C", "C", "C", "C", "C", "C", "C", "C", "C", "C", "C", "C", "C", "C", "C", "C", "C", "C", "C", "C", "C", "C", "C", "C", "C", "C", "C", "C", "C", "C", "C", "C", "C", "C", "C", "C", "C", "C", "C", "C", "C", "C", "C", "C", "C", "C", "C", "C", "C", "C", "C", "C", "C", "C", "C", "C", "C", "C", "C", "C", "C", "C", "C", "C", "C", "C", "C", "C", "C", "C", "C", "C", "C", "C", "C", "C", "C", "C", "C", "C", "C", "C", "C", "C", "C", "C", "C", "C", "C", "C", "C", "C", "C", "C", "C", "C", "C", "C", "C", "C", "C", "C", "C", "C", "C", "C", "C", "C", "C", "C", "C", "C", "C", "C", "C", "C", "C", "C", "C", "C", "C", "C", "C", "C", "C", "C", "C", "C", "C", "C", "C", "C", "C", "C", "C", "C", "C", "C", "C", "C", "C", "C", "C", "C", "C", "C", "C", "C", "C", "C", "C", "C", "C", "C", "C", "H", "H", "H", "H", "H", "H", "H", "H", "H", "N", "N", "N", "N", "N", "Hf", "Hf", "Hf", "Hf", "Hf", "Hf", "Hf", "Hf", "Hf", "Hf", "N", "N", "N", "N", "N", "N", "N", "N", "N", "N", "Hf", "Hf", "Hf", "Hf", "Hf", "N", "N", "N", "N", "N", "Hf", "Hf", "Hf", "Hf", "Hf"], "cartesian_positions_angstrom": [[-3.844, 0.042, -17.133], [-8.377, 0.042, -17.133], [-10.642, 2.222, -17.132], [-1.579, 2.222, -17.131], [-6.11, 2.222, -17.13], [-3.845, 2.223, -17.196], [-8.376, 2.222, -17.197], [-10.643, 0.042, -17.196], [-1.579, 0.042, -17.195], [-6.111, 0.042, -17.195], [-3.843, 0.041, -14.998], [-8.374, 0.041, -14.999], [-10.642, 2.221, -14.998], [-6.11, 2.221, -14.995], [-1.576, 2.221, -14.996], [-6.109, 0.041, -14.811], [-1.578, 0.041, -14.811], [-8.376, 2.222, -14.814], [-3.844, 2.222, -14.812], [-10.641, 0.041, -14.813], [-2.517, 0.004, -11.603], [-3.776, 2.184, -11.603], [-1.257, 2.18, -11.607], [-6.289, 2.187, -11.608], [-10.065, -0.001, -11.608], [-7.566, 0.008, -11.614], [0.01, 0.004, -11.606], [-5.024, -0.003, -11.608], [-8.818, 2.173, -11.602], [-3.776, 2.182, -10.502], [-2.519, 0.002, -10.501], [-10.069, -0.001, -10.507], [-5.033, 0.001, -10.504], [-1.257, 2.182, -10.501], [-7.553, 0.0, -10.509], [-6.297, 2.183, -10.501], [0.002, -0.0, -10.5], [-8.814, 2.181, -10.502], [0.004, 2.906, -10.019], [-2.517, 2.908, -10.019], [-7.556, -1.452, -10.017], [-1.257, 0.727, -10.02], [-5.036, 2.908, -10.021], [-6.294, 0.726, -10.022], [-8.811, 0.726, -10.023], [-3.776, 0.729, -10.016], [-10.071, -1.452, -10.018], [-0.002, 2.905, -8.475], [-2.519, 2.91, -8.477], [-7.548, -1.451, -8.475], [-10.068, -1.449, -8.474], [-3.775, 0.729, -8.475], [-1.264, 0.728, -8.474], [-6.29, 0.726, -8.48], [-8.811, 0.73, -8.476], [-5.028, 2.91, -8.476], [-1.26, 3.634, -7.965], [-7.547, 1.455, -7.964], [-11.332, -0.73, -7.961], [-3.772, -0.722, -7.962], [-5.034, 1.455, -7.965], [-2.52, 1.459, -7.964], [-10.074, 1.456, -7.966], [-6.289, -0.726, -7.966], [-8.806, -0.726, -7.96], [-7.551, 1.453, -6.422], [-1.257, 3.633, -6.423], [-11.329, -0.728, -6.418], [-10.068, 1.453, -6.423], [-2.517, 1.455, -6.422], [-8.811, -0.727, -6.417], [-5.034, 1.455, -6.424], [-6.292, -0.727, -6.424], [-3.774, -0.725, -6.422], [-7.549, 0.0, -5.909], [-11.327, -2.184, -5.908], [-10.07, 0.001, -5.906], [-8.81, 2.178, -5.908], [-2.515, 0.001, -5.91], [-1.259, 2.181, -5.908], [-6.292, 2.182, -5.91], [-3.777, 2.182, -5.91], [-5.034, 0.001, -5.911], [-11.33, -2.182, -4.367], [-10.07, -0.004, -4.366], [-8.812, 2.176, -4.368], [-7.553, -0.002, -4.369], [-2.514, -0.001, -4.37], [-1.257, 2.177, -4.368], [-6.298, 2.18, -4.368], [-5.037, -0.0, -4.371], [-3.777, 2.18, -4.37], [-5.037, 2.906, -3.855], [-2.516, 2.905, -3.855], [-3.776, 0.724, -3.856], [0.002, 2.904, -3.855], [-1.257, 0.726, -3.852], [-8.811, 0.723, -3.855], [-10.07, -1.457, -3.855], [-6.295, 0.725, -3.854], [-7.557, -1.455, -3.853], [-5.036, 2.907, -2.313], [-2.518, 2.907, -2.313], [-3.777, 0.727, -2.313], [0.0, 2.907, -2.313], [-1.259, 0.727, -2.313], [-8.812, 0.727, -2.313], [-10.071, -1.454, -2.313], [-6.294, 0.727, -2.313], [-7.553, -1.454, -2.313], [-3.777, -0.727, -1.799], [-1.259, 3.634, -1.799], [-2.518, 1.454, -1.799], [-10.071, 1.454, -1.799], [0.0, 1.454, -1.799], [-7.553, 1.454, -1.799], [-8.812, -0.727, -1.799], [-5.036, 1.454, -1.799], [-6.294, -0.727, -1.799], [-3.777, -0.727, -0.257], [-1.259, 3.634, -0.257], [-2.518, 1.454, -0.257], [-10.071, 1.454, -0.257], [0.0, 1.454, -0.257], [-7.553, 1.454, -0.257], [-8.812, -0.727, -0.257], [-5.036, 1.454, -0.257], [-6.294, -0.727, -0.257], [-2.518, 0.0, 0.257], [0.0, 4.361, 0.257], [-1.259, 2.18, 0.257], [-8.812, 2.18, 0.257], [-10.071, 0.0, 0.257], [-6.294, 2.18, 0.257], [-7.553, 0.0, 0.257], [-3.777, 2.18, 0.257], [-5.036, 0.0, 0.257], [-2.518, 0.0, 1.799], [0.0, 4.361, 1.799], [-1.259, 2.18, 1.799], [-8.812, 2.18, 1.799], [-10.071, 0.0, 1.799], [-6.294, 2.18, 1.799], [-7.553, 0.0, 1.799], [-3.777, 2.18, 1.799], [-5.036, 0.0, 1.799], [-1.259, 0.727, 2.313], [-10.071, -1.454, 2.313], [0.0, 2.907, 2.313], [-7.553, -1.454, 2.313], [-8.812, 0.727, 2.313], [-5.036, 2.907, 2.313], [-6.294, 0.727, 2.313], [-2.518, 2.907, 2.313], [-3.777, 0.727, 2.313], [-1.259, 0.73, 3.854], [-10.071, -1.453, 3.854], [0.001, 2.908, 3.854], [-7.554, -1.452, 3.855], [-8.812, 0.728, 3.855], [-5.034, 2.908, 3.854], [-6.293, 0.728, 3.855], [-2.517, 2.91, 3.856], [-3.778, 0.73, 3.855], [-8.814, -0.725, 4.367], [-11.329, -0.725, 4.367], [-3.776, -0.724, 4.366], [-10.071, 1.454, 4.366], [-6.293, -0.726, 4.366], [-1.257, 3.637, 4.363], [-7.552, 1.455, 4.363], [-2.518, 1.455, 4.365], [-5.036, 1.455, 4.366], [-11.327, -0.729, 5.909], [-8.815, -0.728, 5.907], [-1.262, 3.635, 5.904], [-3.774, 3.636, 5.906], [-10.068, 1.458, 5.908], [-7.551, 1.449, 5.903], [-6.294, -0.723, 5.907], [-5.038, 1.457, 5.907], [-2.517, 1.46, 5.905], [-6.298, 2.183, 6.418], [-8.806, 2.18, 6.419], [-0.002, 4.358, 6.417], [-10.07, 0.004, 6.419], [-7.556, -0.003, 6.418], [-5.033, 0.002, 6.416], [-2.518, 0.006, 6.415], [-1.255, 2.182, 6.415], [-3.777, 2.183, 6.417], [-7.553, 0.002, 7.963], [-0.0, 4.362, 7.963], [-6.294, 2.182, 7.963], [-8.815, 2.177, 7.966], [-1.261, 2.183, 7.959], [-2.516, 0.001, 7.962], [-10.074, -0.001, 7.968], [-5.036, 0.002, 7.964], [-3.777, 2.184, 7.965], [-7.556, -1.453, 8.44], [-1.258, 0.73, 8.442], [-8.813, 0.724, 8.444], [-10.072, -1.454, 8.447], [-2.518, 2.91, 8.444], [-0.004, 2.909, 8.442], [-6.295, 0.728, 8.444], [-5.037, 2.91, 8.444], [-3.775, 0.728, 8.437], [-1.257, 0.729, 9.541], [-7.556, 2.912, 9.54], [-6.294, 0.732, 9.545], [-8.812, 0.723, 9.55], [-2.512, 2.915, 9.547], [-0.006, 2.908, 9.545], [-10.075, -1.449, 9.556], [-5.039, 2.91, 9.551], [-3.772, 0.726, 9.545], [-1.286, 0.667, 12.6], [-5.819, 0.667, 12.602], [-8.084, -1.514, 12.602], [-10.35, 0.667, 12.601], [-3.552, 2.847, 12.601], [-10.348, -1.513, 12.782], [-3.552, 0.667, 12.782], [-5.817, 2.847, 12.784], [-8.084, 0.667, 12.784], [-1.286, 2.847, 12.784], [-10.352, 0.666, 14.98], [-3.554, 2.847, 14.979], [-8.086, -1.514, 14.981], [-5.82, 0.666, 14.981], [-1.288, 0.666, 14.98], [-10.351, -1.514, 14.917], [-3.553, 0.666, 14.917], [-5.82, 2.847, 14.919], [-8.085, 0.666, 14.919], [-1.287, 2.847, 14.92], [-10.349, 0.667, 17.295], [-8.083, -1.513, 17.296], [-3.551, 2.848, 17.295], [-1.285, 0.667, 17.295], [-5.817, 0.667, 17.295], [-1.286, 2.848, 17.193], [-10.35, -1.513, 17.192], [-5.818, 2.848, 17.193], [-3.552, 0.667, 17.192], [-8.084, 0.667, 17.193], [-10.35, -1.512, 19.463], [-8.084, 0.669, 19.464], [-3.552, 0.669, 19.463], [-1.286, 2.849, 19.464], [-5.818, 2.849, 19.464], [-1.287, 0.669, 19.567], [-10.351, 0.669, 19.566], [-5.819, 0.669, 19.566], [-3.553, 2.85, 19.566], [-8.085, -1.511, 19.567]]}, "structure_relaxed_in_r2scan": {"lattice_angstrom": [[0.0, 4.361, 0.0], [-11.33, -2.18, 0.0], [4.824, 2.807, 38.829]], "species": ["N", "N", "N", "N", "N", "Hf", "Hf", "Hf", "Hf", "Hf", "Hf", "Hf", "Hf", "Hf", "Hf", "N", "N", "N", "N", "N", "H", "H", "H", "H", "H", "H", "H", "H", "H", "C", "C", "C", "C", "C", "C", "C", "C", "C", "C", "C", "C", "C", "C", "C", "C", "C", "C", "C", "C", "C", "C", "C", "C", "C", "C", "C", "C", "C", "C", "C", "C", "C", "C", "C", "C", "C", "C", "C", "C", "C", "C", "C", "C", "C", "C", "C", "C", "C", "C", "C", "C", "C", "C", "C", "C", "C", "C", "C", "C", "C", "C", "C", "C", "C", "C", "C", "C", "C", "C", "C", "C", "C", "C", "C", "C", "C", "C", "C", "C", "C", "C", "C", "C", "C", "C", "C", "C", "C", "C", "C", "C", "C", "C", "C", "C", "C", "C", "C", "C", "C", "C", "C", "C", "C", "C", "C", "C", "C", "C", "C", "C", "C", "C", "C", "C", "C", "C", "C", "C", "C", "C", "C", "C", "C", "C", "C", "C", "C", "C", "C", "C", "C", "C", "C", "C", "C", "C", "C", "C", "C", "C", "C", "C", "C", "C", "C", "C", "C", "C", "C", "C", "C", "C", "C", "C", "C", "C", "C", "C", "C", "C", "C", "C", "C", "C", "C", "C", "C", "C", "C", "C", "C", "C", "C", "C", "C", "C", "C", "C", "H", "H", "H", "H", "H", "H", "H", "H", "H", "N", "N", "N", "N", "N", "Hf", "Hf", "Hf", "Hf", "Hf", "Hf", "Hf", "Hf", "Hf", "Hf", "N", "N", "N", "N", "N", "N", "N", "N", "N", "N", "Hf", "Hf", "Hf", "Hf", "Hf", "N", "N", "N", "N", "N", "Hf", "Hf", "Hf", "Hf", "Hf"], "cartesian_positions_angstrom": [[-3.844, 0.041, -17.011], [-8.377, 0.041, -17.01], [-10.642, 2.221, -17.01], [-1.579, 2.221, -17.011], [-6.11, 2.221, -17.011], [-3.845, 2.221, -17.103], [-8.376, 2.221, -17.103], [-10.643, 0.041, -17.103], [-1.578, 0.041, -17.103], [-6.111, 0.041, -17.103], [-3.845, 0.041, -14.892], [-8.376, 0.041, -14.891], [-10.643, 2.221, -14.891], [-6.111, 2.221, -14.891], [-1.578, 2.221, -14.891], [-6.111, 0.041, -14.709], [-1.579, 0.041, -14.709], [-8.377, 2.221, -14.708], [-3.845, 2.221, -14.708], [-10.643, 0.041, -14.708], [-2.516, 0.001, -11.625], [-3.777, 2.182, -11.628], [-1.26, 2.18, -11.622], [-6.293, 2.182, -11.624], [-10.073, -0.001, -11.62], [-7.548, -0.001, -11.623], [-0.004, -0.001, -11.623], [-5.037, 0.0, -11.624], [-8.813, 2.179, -11.618], [-3.776, 2.181, -10.524], [-2.52, 0.001, -10.52], [-10.071, -0.001, -10.516], [-5.034, 0.001, -10.52], [-1.262, 2.18, -10.515], [-7.551, -0.001, -10.518], [-6.292, 2.181, -10.518], [-0.001, -0.001, -10.518], [-8.812, 2.18, -10.515], [-0.001, 2.906, -10.032], [-2.52, 2.909, -10.032], [-7.552, -1.455, -10.032], [-1.26, 0.726, -10.032], [-5.033, 2.908, -10.033], [-6.293, 0.727, -10.032], [-8.811, 0.725, -10.032], [-3.777, 0.729, -10.032], [-10.072, -1.454, -10.032], [-0.001, 2.903, -8.481], [-2.517, 2.909, -8.482], [-7.555, -1.456, -8.482], [-10.068, -1.453, -8.481], [-3.777, 0.726, -8.482], [-1.262, 0.728, -8.481], [-6.292, 0.725, -8.482], [-8.814, 0.731, -8.481], [-5.035, 2.908, -8.482], [-1.257, 3.634, -7.969], [-7.551, 1.451, -7.969], [-11.33, -0.732, -7.968], [-3.776, -0.727, -7.97], [-5.035, 1.455, -7.97], [-2.52, 1.456, -7.969], [-10.075, 1.454, -7.968], [-6.296, -0.729, -7.969], [-8.81, -0.724, -7.969], [-7.554, 1.454, -6.427], [-1.259, 3.633, -6.426], [-11.329, -0.728, -6.426], [-10.07, 1.454, -6.426], [-2.518, 1.454, -6.427], [-8.812, -0.725, -6.427], [-5.035, 1.452, -6.428], [-6.294, -0.728, -6.426], [-3.776, -0.727, -6.427], [-7.552, 0.0, -5.913], [-11.33, -2.181, -5.913], [-10.072, 0.0, -5.912], [-8.812, 2.182, -5.912], [-2.518, -0.0, -5.912], [-1.259, 2.18, -5.912], [-6.294, 2.179, -5.913], [-3.777, 2.18, -5.914], [-5.035, -0.001, -5.913], [-11.329, -2.181, -4.37], [-10.071, 0.001, -4.369], [-8.812, 2.18, -4.369], [-7.553, 0.0, -4.37], [-2.517, 0.001, -4.37], [-1.26, 2.18, -4.369], [-6.295, 2.181, -4.37], [-5.036, -0.001, -4.37], [-3.776, 2.18, -4.37], [-5.035, 2.906, -3.856], [-2.518, 2.908, -3.856], [-3.778, 0.726, -3.856], [-0.0, 2.907, -3.856], [-1.258, 0.726, -3.856], [-8.811, 0.727, -3.855], [-10.071, -1.453, -3.856], [-6.295, 0.727, -3.856], [-7.554, -1.454, -3.856], [-5.036, 2.907, -2.313], [-2.518, 2.907, -2.313], [-3.777, 0.727, -2.313], [0.0, 2.907, -2.313], [-1.259, 0.727, -2.313], [-8.812, 0.727, -2.313], [-10.071, -1.454, -2.313], [-6.294, 0.727, -2.313], [-7.553, -1.454, -2.313], [-3.777, -0.727, -1.799], [-1.259, 3.634, -1.799], [-2.518, 1.454, -1.799], [-10.071, 1.454, -1.799], [0.0, 1.454, -1.799], [-7.553, 1.454, -1.799], [-8.812, -0.727, -1.799], [-5.036, 1.454, -1.799], [-6.294, -0.727, -1.799], [-3.777, -0.727, -0.257], [-1.259, 3.634, -0.257], [-2.518, 1.454, -0.257], [-10.071, 1.454, -0.257], [0.0, 1.454, -0.257], [-7.553, 1.454, -0.257], [-8.812, -0.727, -0.257], [-5.036, 1.454, -0.257], [-6.294, -0.727, -0.257], [-2.518, 0.0, 0.257], [0.0, 4.361, 0.257], [-1.259, 2.18, 0.257], [-8.812, 2.18, 0.257], [-10.071, 0.0, 0.257], [-6.294, 2.18, 0.257], [-7.553, 0.0, 0.257], [-3.777, 2.18, 0.257], [-5.036, 0.0, 0.257], [-2.518, 0.0, 1.799], [0.0, 4.361, 1.799], [-1.259, 2.18, 1.799], [-8.812, 2.18, 1.799], [-10.071, 0.0, 1.799], [-6.294, 2.18, 1.799], [-7.553, 0.0, 1.799], [-3.777, 2.18, 1.799], [-5.036, 0.0, 1.799], [-1.259, 0.727, 2.313], [-10.071, -1.454, 2.313], [0.0, 2.907, 2.313], [-7.553, -1.454, 2.313], [-8.812, 0.727, 2.313], [-5.036, 2.907, 2.313], [-6.294, 0.727, 2.313], [-2.518, 2.907, 2.313], [-3.777, 0.727, 2.313], [-1.258, 0.728, 3.856], [-10.071, -1.456, 3.856], [-0.0, 2.907, 3.855], [-7.554, -1.453, 3.856], [-8.811, 0.726, 3.856], [-5.035, 2.907, 3.856], [-6.295, 0.726, 3.856], [-2.517, 2.907, 3.855], [-3.777, 0.727, 3.856], [-8.813, -0.727, 4.37], [-11.328, -0.727, 4.37], [-3.776, -0.727, 4.369], [-10.07, 1.452, 4.369], [-6.294, -0.728, 4.369], [-1.259, 3.635, 4.368], [-7.553, 1.454, 4.369], [-2.518, 1.453, 4.369], [-5.036, 1.454, 4.37], [-11.331, -0.729, 5.913], [-8.813, -0.727, 5.913], [-1.26, 3.635, 5.912], [-3.777, 3.632, 5.912], [-10.07, 1.453, 5.913], [-7.553, 1.452, 5.912], [-6.292, -0.726, 5.912], [-5.036, 1.454, 5.913], [-2.517, 1.453, 5.912], [-6.295, 2.181, 6.425], [-8.811, 2.18, 6.424], [-0.0, 4.359, 6.425], [-10.073, -0.001, 6.424], [-7.553, -0.002, 6.424], [-5.034, 0.0, 6.425], [-2.519, -0.0, 6.425], [-1.258, 2.182, 6.425], [-3.776, 2.178, 6.426], [-7.553, -0.001, 7.974], [-0.002, 4.36, 7.975], [-6.294, 2.18, 7.974], [-8.813, 2.179, 7.974], [-1.259, 2.179, 7.974], [-2.516, -0.001, 7.975], [-10.072, -0.0, 7.974], [-5.036, 0.0, 7.975], [-3.776, 2.18, 7.976], [-7.554, -1.455, 8.46], [-1.259, 0.726, 8.464], [-8.812, 0.725, 8.459], [-10.072, -1.454, 8.459], [-2.517, 2.907, 8.461], [-0.001, 2.906, 8.461], [-6.296, 0.727, 8.461], [-5.036, 2.907, 8.46], [-3.776, 0.726, 8.459], [-1.26, 0.726, 9.568], [-7.557, 2.906, 9.564], [-6.294, 0.726, 9.565], [-8.816, 0.726, 9.566], [-2.52, 2.908, 9.566], [0.003, 2.906, 9.566], [-10.07, -1.454, 9.566], [-5.031, 2.907, 9.566], [-3.778, 0.726, 9.566], [-1.286, 0.668, 12.565], [-5.818, 0.668, 12.565], [-8.084, -1.512, 12.566], [-10.35, 0.668, 12.566], [-3.552, 2.849, 12.566], [-10.35, -1.512, 12.75], [-3.552, 0.668, 12.75], [-5.818, 2.849, 12.75], [-8.084, 0.668, 12.75], [-1.286, 2.849, 12.751], [-10.35, 0.668, 14.96], [-3.552, 2.849, 14.96], [-8.084, -1.512, 14.96], [-5.818, 0.668, 14.96], [-1.286, 0.668, 14.96], [-10.35, -1.512, 14.87], [-3.552, 0.668, 14.87], [-5.818, 2.849, 14.87], [-8.084, 0.668, 14.87], [-1.286, 2.849, 14.87], [-10.35, 0.668, 17.276], [-8.084, -1.512, 17.276], [-3.552, 2.848, 17.276], [-1.286, 0.668, 17.276], [-5.818, 0.668, 17.276], [-1.286, 2.848, 17.147], [-10.35, -1.512, 17.147], [-5.818, 2.849, 17.147], [-3.552, 0.668, 17.147], [-8.084, 0.668, 17.147], [-10.35, -1.512, 19.412], [-8.084, 0.668, 19.412], [-3.552, 0.668, 19.412], [-1.286, 2.848, 19.412], [-5.818, 2.848, 19.412], [-1.286, 0.668, 19.542], [-10.35, 0.668, 19.542], [-5.818, 0.668, 19.542], [-3.552, 2.848, 19.542], [-8.084, -1.512, 19.542]]}}], "notes_on_the_results": {"notes": ["at hole barriers under 0.59 eV the Fermi level is inside r²SCAN's own valence band, whose holes may hold the barrier up", "the search could add or remove atoms at the chemical potentials given, as if from a reservoir, and the interface energy includes what that gained; had the two crystals been their only source, with pure elements left over, the same cells would give 1.16 J/m², or less if those elements reacted in turn"]}, "run_times": ["structure search with the learned potential PET-MAD, 4 runs (198 to 258 atoms): 1,696 to 2,192 s each on 16 vCPUs (AMD EPYC).", "r²SCAN relaxation in our DFT code, 3 runs (198 to 258 atoms): 152 to 593 s each on 16 vCPUs (AMD EPYC, Intel Xeon).", "r²SCAN single point in our DFT code, 3 runs (198 to 258 atoms): 780 to 1,539 s each on 16 vCPUs (AMD EPYC, Intel Xeon)."]}